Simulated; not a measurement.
{"pair": "C–N", "atomic_numbers": [6, 7], "series": ["Short-range repulsion between C and another atom", "Short-range repulsion between N and another atom"], "about": "The energy of two neutral atoms as they're pushed together, over that of the separate atoms in the same method. It sets how an ion scatters and slows in plasma etching, sputtering and implantation. Each value is that of the lowest electronic state found with the nuclei at rest. A real collision can be too fast to stay in that state, and can eject electrons, and in a solid the neighbours change the last few eV.", "method": "All-electron calculations in PySCF, spin-unrestricted, with scalar relativity (spin-free X2C), Gaussian nuclei, density fitting and no spin–orbit coupling. The basis is Dyall's uncontracted all-electron triple-zeta one, to which we added even-tempered diffuse functions, and d and f functions in its gaps. It has no counterpoise correction. Of the functionals, r²SCAN is the main one, and only ωB97M-V has a term for dispersion.", "search": "At each distance r²SCAN searched the spins and the numbers of filled σ, π, δ and φ orbitals, in the like double-zeta basis, with real orbitals and the symmetry C2v. It moved one electron at a time, tried the neighbouring distances' configurations and orbitals, and tried opposite spins on the two atoms. The other methods ranked up to twelve of its configurations within 2 eV of its lowest, in that basis. Its own lowest few and each of theirs were then run in the triple-zeta basis, where each method gives its lowest. They all start from r²SCAN's orbitals, so they can miss a state that it puts higher or lacks, as where Hartree–Fock would part the two spins further, or slide into another of the same symmetry. No solution's stability was tested, so one may be a saddle point, and too high. For each free atom, up to eight within 2 eV were run in every method. A d-block atom was also run from every high-spin filling of its s and d orbitals, and of their hybrids. Under about 100 eV, Hartree–Fock then made a like search of its own for the pair, and gives the lower of its two results. MP2 and CCSD(T) weren't run on that search's states.", "correlated_methods": "CCSD(T) is unrestricted MP2 in the triple-zeta basis, plus the difference between CCSD(T) and MP2 in the double-zeta one, without its highest empty orbitals. For the pair it's the lowest over the configurations that are lowest in r²SCAN, ωB97M-V or MP2. A run with an amplitude over 0.6 has broken down, and isn't counted, for the pair or for an atom. CCSD(T) also needs the same Hartree–Fock determinant in both bases. So under 100 eV it isn't given where a jump in the difference between their MP2 correlation energies suggests otherwise, as at about 0.2% of points. MP2 and CCSD(T) correlate all 13 electrons.", "formulas": "ZBL, Kr–C and Molière aren't calculations of this pair. They're the general screened Coulomb formulas that simulators of sputtering and implantation use, with the last two on Firsov's screening length, as in SDTrimSP's manual (Mutzke et al., report IPP 2019-02).", "numerical_checks": "A sample of 89 pairs was searched again, about twice as widely. Atoms with open d shells are the hardest to search, and there is one such atom in 39 of those pairs, and two in 14. Of the sample's 1845 distances, the second search was over 0.05 eV lower at 5 (at worst by 0.08 eV, for Mg–La at 2.2 Å, or 4% of its energy of 2.11 eV), and the first at 4 (at worst by 0.12 eV, for Br–Zr at 2 Å, or 7.1% of its energy of -1.67 eV). At 24 test geometries of 12 pairs, a much finer grid, exact integrals on the same density, and dropping fewer nearly dependent functions each moved r²SCAN's repulsion by at most 0.004 eV, and at most 0.7%.", "lab_check": "This sort of pair hasn't been checked against measurements, which we have only for pairs of noble gases. Pairs of noble gases missed our check against 26 curves of 14 pairs, which were fitted to the scattering of fast beams between 1954 and 1974, and mostly come from one review (Leonas, Sov. Phys. Usp. 15, 266 (1973)). At the middles of those curves, from 0.4 to 78 eV, r²SCAN's closest approach is off by a mean 5.4% (the mark was 5%, the signed mean is +3.7% and the worst 13%), CCSD(T)'s by 5.4% and the ZBL formula's by 9.7%. In its changes between pairs, of a mean 0.61 Å, r²SCAN is off by 21% (the mark was a third), with the right sign in 219 of the 222 over 0.1 Å.", "free_atoms_in_r²SCAN": {"C": {"spin": 2, "highest_filled_level_eV": -6.57}, "N": {"spin": 3, "highest_filled_level_eV": -8.89}}, "energies_eV": [{"distance_Å": 0.05, "r²SCAN": 8780.5, "LDA": 8780.6, "PBE0": 8781.3, "ωB97M-V": 8781.4, "Hartree–Fock": 8784.9, "MP2": 8781.4, "CCSD(T)": 8782.0, "ZBL": 8585.0, "Kr–C": 9013.5, "Molière": 8585.3}, {"distance_Å": 0.07, "r²SCAN": 5634.4, "LDA": 5632.7, "PBE0": 5635.4, "ωB97M-V": 5636.0, "Hartree–Fock": 5639.8, "MP2": 5636.1, "CCSD(T)": 5636.7, "ZBL": 5452.3, "Kr–C": 5787.1, "Molière": 5503.3}, {"distance_Å": 0.1, "r²SCAN": 3400.0, "LDA": 3396.6, "PBE0": 3401.1, "ωB97M-V": 3402.1, "Hartree–Fock": 3406.2, "MP2": 3402.4, "CCSD(T)": 3403.0, "ZBL": 3246.4, "Kr–C": 3488.1, "Molière": 3322.8}, {"distance_Å": 0.125, "r²SCAN": 2409.9, "LDA": 2405.8, "PBE0": 2410.7, "ωB97M-V": 2411.8, "Hartree–Fock": 2416.1, "MP2": 2412.3, "CCSD(T)": 2413.0, "ZBL": 2292.3, "Kr–C": 2484.3, "Molière": 2371.5}, {"distance_Å": 0.15, "r²SCAN": 1777.4, "LDA": 1773.3, "PBE0": 1778.0, "ωB97M-V": 1778.9, "Hartree–Fock": 1783.0, "MP2": 1779.2, "CCSD(T)": 1780.0, "ZBL": 1697.5, "Kr–C": 1855.4, "Molière": 1774.1}, {"distance_Å": 0.2, "r²SCAN": 1043.6, "LDA": 1039.8, "PBE0": 1043.9, "ωB97M-V": 1044.6, "Hartree–Fock": 1047.8, "MP2": 1044.4, "CCSD(T)": 1045.2, "ZBL": 1020.6, "Kr–C": 1136.7, "Molière": 1089.4}, {"distance_Å": 0.25, "r²SCAN": 660.4, "LDA": 656.7, "PBE0": 660.5, "ωB97M-V": 661.0, "Hartree–Fock": 663.7, "MP2": 660.7, "CCSD(T)": 661.5, "ZBL": 664.1, "Kr–C": 756.0, "Molière": 726.9}, {"distance_Å": 0.3, "r²SCAN": 444.2, "LDA": 440.6, "PBE0": 444.1, "ωB97M-V": 444.7, "Hartree–Fock": 447.1, "MP2": 444.3, "CCSD(T)": 445.0, "ZBL": 455.2, "Kr–C": 530.6, "Molière": 513.4}, {"distance_Å": 0.35, "r²SCAN": 314.8, "LDA": 311.3, "PBE0": 314.6, "ωB97M-V": 315.1, "Hartree–Fock": 317.5, "MP2": 314.8, "CCSD(T)": 315.5, "ZBL": 323.9, "Kr–C": 386.9, "Molière": 378.3}, {"distance_Å": 0.4, "r²SCAN": 232.7, "LDA": 229.5, "PBE0": 232.4, "ωB97M-V": 232.9, "Hartree–Fock": 235.3, "MP2": 232.7, "CCSD(T)": 233.3, "ZBL": 237.3, "Kr–C": 290.2, "Molière": 287.9}, {"distance_Å": 0.45, "r²SCAN": 175.2, "LDA": 172.2, "PBE0": 175.0, "ωB97M-V": 175.4, "Hartree–Fock": 179.0, "MP2": 175.7, "CCSD(T)": 176.3, "ZBL": 177.9, "Kr–C": 222.4, "Molière": 224.8}, {"distance_Å": 0.5, "r²SCAN": 130.0, "LDA": 127.4, "PBE0": 129.9, "ωB97M-V": 130.2, "Hartree–Fock": 133.6, "MP2": 130.4, "CCSD(T)": 131.0, "ZBL": 136.0, "Kr–C": 173.5, "Molière": 179.0}, {"distance_Å": 0.6, "r²SCAN": 67.63, "LDA": 65.43, "PBE0": 67.46, "ωB97M-V": 67.68, "Hartree–Fock": 70.89, "MP2": 67.76, "CCSD(T)": 68.35, "ZBL": 83.22, "Kr–C": 110.0, "Molière": 119.0}, {"distance_Å": 0.7, "r²SCAN": 30.28, "LDA": 28.26, "PBE0": 30.09, "ωB97M-V": 30.23, "Hartree–Fock": 33.25, "MP2": 30.32, "CCSD(T)": 30.91, "ZBL": 53.49, "Kr–C": 72.75, "Molière": 82.55}, {"distance_Å": 0.8, "r²SCAN": 9.931, "LDA": 8.188, "PBE0": 9.775, "ωB97M-V": 9.881, "Hartree–Fock": 12.88, "MP2": 9.95, "CCSD(T)": 10.49, "ZBL": 35.68, "Kr–C": 49.73, "Molière": 59.02}, {"distance_Å": 0.9, "r²SCAN": -0.599, "LDA": -2.315, "PBE0": -0.724, "ωB97M-V": -0.624, "Hartree–Fock": 2.516, "MP2": -0.559, "CCSD(T)": -0.097, "ZBL": 24.5, "Kr–C": 34.91, "Molière": 43.09}, {"distance_Å": 1.0, "r²SCAN": -5.59, "LDA": -7.325, "PBE0": -5.676, "ωB97M-V": -5.569, "Hartree–Fock": -2.201, "MP2": -5.504, "CCSD(T)": -5.161, "ZBL": 17.22, "Kr–C": 25.05, "Molière": 31.95}], "closest_approach": {"about": "The turning point of a head-on collision with that energy in the centre-of-mass frame, by interpolating each method's energies.", "values": [{"energy_eV": 1, "distance_Å": {"r²SCAN": 0.879, "LDA": 0.86, "PBE0": 0.878, "ωB97M-V": 0.879, "Hartree–Fock": 0.924, "MP2": 0.879, "CCSD(T)": 0.885, "ZBL": 2.014, "Kr–C": 2.25, "Molière": 2.369}, "formulas'_errors_in_%_of_r²SCAN's_distance": {"ZBL": 129.1, "Kr–C": 155.9, "Molière": 169.5}, "of_the_methods_but_Hartree–Fock": {"spread_in_%_of_r²SCAN's_distance": 2.9, "against_ZBL": "all stop the atoms closer together"}}, {"energy_eV": 3, "distance_Å": {"r²SCAN": 0.857, "LDA": 0.841, "PBE0": 0.856, "ωB97M-V": 0.857, "Hartree–Fock": 0.893, "MP2": 0.857, "CCSD(T)": 0.863, "ZBL": 1.579, "Kr–C": 1.776, "Molière": 1.905}, "formulas'_errors_in_%_of_r²SCAN's_distance": {"ZBL": 84.2, "Kr–C": 107.2, "Molière": 122.3}, "of_the_methods_but_Hartree–Fock": {"spread_in_%_of_r²SCAN's_distance": 2.5, "against_ZBL": "all stop the atoms closer together"}}, {"energy_eV": 10, "distance_Å": {"r²SCAN": 0.8, "LDA": 0.788, "PBE0": 0.798, "ωB97M-V": 0.799, "Hartree–Fock": 0.821, "MP2": 0.8, "CCSD(T)": 0.803, "ZBL": 1.165, "Kr–C": 1.308, "Molière": 1.424}, "formulas'_errors_in_%_of_r²SCAN's_distance": {"ZBL": 45.8, "Kr–C": 63.6, "Molière": 78.1}, "of_the_methods_but_Hartree–Fock": {"spread_in_%_of_r²SCAN's_distance": 2.0, "against_ZBL": "all stop the atoms closer together"}}, {"energy_eV": 30, "distance_Å": {"r²SCAN": 0.701, "LDA": 0.694, "PBE0": 0.7, "ωB97M-V": 0.701, "Hartree–Fock": 0.712, "MP2": 0.701, "CCSD(T)": 0.703, "ZBL": 0.845, "Kr–C": 0.945, "Molière": 1.022}, "formulas'_errors_in_%_of_r²SCAN's_distance": {"ZBL": 20.6, "Kr–C": 34.8, "Molière": 45.7}, "of_the_methods_but_Hartree–Fock": {"spread_in_%_of_r²SCAN's_distance": 1.4, "against_ZBL": "all stop the atoms closer together"}}, {"energy_eV": 100, "distance_Å": {"r²SCAN": 0.542, "LDA": 0.538, "PBE0": 0.541, "ωB97M-V": 0.542, "Hartree–Fock": 0.547, "MP2": 0.542, "CCSD(T)": 0.543, "ZBL": 0.561, "Kr–C": 0.622, "Molière": 0.646}, "formulas'_errors_in_%_of_r²SCAN's_distance": {"ZBL": 3.6, "Kr–C": 14.9, "Molière": 19.3}, "of_the_methods_but_Hartree–Fock": {"spread_in_%_of_r²SCAN's_distance": 0.9, "against_ZBL": "all stop the atoms closer together"}}, {"energy_eV": 300, "distance_Å": {"r²SCAN": 0.3576, "LDA": 0.3558, "PBE0": 0.3575, "ωB97M-V": 0.3578, "Hartree–Fock": 0.359, "MP2": 0.3576, "CCSD(T)": 0.358, "ZBL": 0.3619, "Kr–C": 0.394, "Molière": 0.3921}, "formulas'_errors_in_%_of_r²SCAN's_distance": {"ZBL": 1.2, "Kr–C": 10.2, "Molière": 9.7}, "of_the_methods_but_Hartree–Fock": {"spread_in_%_of_r²SCAN's_distance": 0.6, "against_ZBL": "all stop the atoms closer together"}}, {"energy_eV": 1000, "distance_Å": {"r²SCAN": 0.2044, "LDA": 0.204, "PBE0": 0.2044, "ωB97M-V": 0.2045, "Hartree–Fock": 0.2048, "MP2": 0.2045, "CCSD(T)": 0.2046, "ZBL": 0.2022, "Kr–C": 0.2149, "Molière": 0.2099}, "formulas'_errors_in_%_of_r²SCAN's_distance": {"ZBL": -1.1, "Kr–C": 5.1, "Molière": 2.7}, "of_the_methods_but_Hartree–Fock": {"spread_in_%_of_r²SCAN's_distance": 0.3, "against_ZBL": "all stop the atoms farther apart"}}, {"energy_eV": 3000, "distance_Å": {"r²SCAN": 0.1087, "LDA": 0.1086, "PBE0": 0.1087, "ωB97M-V": 0.1087, "Hartree–Fock": 0.1088, "MP2": 0.1087, "CCSD(T)": 0.1088, "ZBL": 0.1053, "Kr–C": 0.1106, "Molière": 0.1071}, "formulas'_errors_in_%_of_r²SCAN's_distance": {"ZBL": -3.1, "Kr–C": 1.8, "Molière": -1.4}, "of_the_methods_but_Hartree–Fock": {"spread_in_%_of_r²SCAN's_distance": 0.1, "against_ZBL": "all stop the atoms farther apart"}}]}, "momentum_transfer_cross_section": {"about": "The classical scattering integral of 1 − cos θ over the impact area, at that energy in the centre-of-mass frame, by our own quadrature. A calculated curve counts only where it's positive, so the pair's attraction is left out. The nuclear stopping is the energy that the moving atom loses to one at rest, integrated over the impact area, and so is that area times half its loss in a head-on collision. It's for the elements' mean masses, and leaves out electronic stopping.", "values": [{"energy_eV": 100, "area_Å²": {"r²SCAN": 1.13, "LDA": 1.12, "PBE0": 1.13, "ωB97M-V": 1.13, "Hartree–Fock": 1.16, "MP2": 1.13, "CCSD(T)": 1.14, "ZBL": 1.31, "Kr–C": 1.63, "Molière": 1.83}, "formulas'_errors_in_%_of_r²SCAN's_area": {"ZBL": 15.9, "Kr–C": 43.7, "Molière": 61.9}, "nuclear_stopping": {"C on N": {"energy_in_the_laboratory_eV": 186, "eV_Å²": {"r²SCAN": 105.0, "ZBL": 121.0}}, "N on C": {"energy_in_the_laboratory_eV": 217, "eV_Å²": {"r²SCAN": 122.0, "ZBL": 141.0}}}}, {"energy_eV": 300, "area_Å²": {"r²SCAN": 0.58, "LDA": 0.573, "PBE0": 0.579, "ωB97M-V": 0.58, "Hartree–Fock": 0.587, "MP2": 0.58, "CCSD(T)": 0.582, "ZBL": 0.582, "Kr–C": 0.704, "Molière": 0.729}, "formulas'_errors_in_%_of_r²SCAN's_area": {"ZBL": 0.4, "Kr–C": 21.4, "Molière": 25.8}, "nuclear_stopping": {"C on N": {"energy_in_the_laboratory_eV": 557, "eV_Å²": {"r²SCAN": 161.0, "ZBL": 161.0}}, "N on C": {"energy_in_the_laboratory_eV": 650, "eV_Å²": {"r²SCAN": 187.0, "ZBL": 188.0}}}}, {"energy_eV": 1000, "area_Å²": {"r²SCAN": 0.204, "LDA": 0.203, "PBE0": 0.204, "ωB97M-V": 0.204, "Hartree–Fock": 0.205, "MP2": 0.204, "CCSD(T)": 0.204, "ZBL": 0.202, "Kr–C": 0.234, "Molière": 0.228}, "formulas'_errors_in_%_of_r²SCAN's_area": {"ZBL": -0.8, "Kr–C": 14.8, "Molière": 11.7}, "nuclear_stopping": {"C on N": {"energy_in_the_laboratory_eV": 1857, "eV_Å²": {"r²SCAN": 188.0, "ZBL": 187.0}}, "N on C": {"energy_in_the_laboratory_eV": 2166, "eV_Å²": {"r²SCAN": 219.0, "ZBL": 218.0}}}}, {"energy_eV": 3000, "area_Å²": {"r²SCAN": 0.0664, "LDA": 0.0662, "PBE0": 0.0664, "ωB97M-V": 0.0664, "Hartree–Fock": 0.0666, "MP2": 0.0664, "CCSD(T)": 0.0665, "ZBL": 0.0633, "Kr–C": 0.071, "Molière": 0.0675}, "formulas'_errors_in_%_of_r²SCAN's_area": {"ZBL": -4.6, "Kr–C": 6.9, "Molière": 1.7}, "nuclear_stopping": {"C on N": {"energy_in_the_laboratory_eV": 5572, "eV_Å²": {"r²SCAN": 184.0, "ZBL": 175.0}}, "N on C": {"energy_in_the_laboratory_eV": 6499, "eV_Å²": {"r²SCAN": 214.0, "ZBL": 204.0}}}}]}, "electronic_states": {"about": "In r²SCAN. The screening is the energy as a share of the bare nuclei's repulsion. The spin is the excess of electrons with one spin over those with the other, or 2S. Where S² is well over S(S + 1), the determinant mixes several spin states, and its spin needn't be the true ground state's. Other methods' spins are given where their lowest configuration's differs. A dipole is positive if the second atom's end is. The next configuration's energy is over the lowest's, and is given only where one that was run lies within 1 eV. It has to differ in its numbers of σ, π, δ or φ electrons, or of doubly filled orbitals.", "values": [{"distance_Å": 0.05, "screening": 0.726, "electrons": "9 σ, 4 π", "spin": 1, "S²": 0.77, "highest_filled_level_eV": -4.26, "dipole_D": 0.02, "next_configuration_eV": 0.78, "starts_tried": 7}, {"distance_Å": 0.07, "screening": 0.652, "electrons": "9 σ, 4 π", "spin": 1, "S²": 0.78, "highest_filled_level_eV": -5.05, "dipole_D": 0.14, "starts_tried": 8}, {"distance_Å": 0.1, "screening": 0.562, "electrons": "9 σ, 4 π", "spin": 1, "S²": 0.76, "highest_filled_level_eV": -4.85, "dipole_D": 1.92, "next_configuration_eV": 0.98, "starts_tried": 8}, {"distance_Å": 0.125, "screening": 0.498, "electrons": "9 σ, 4 π", "spin": 1, "S²": 0.75, "highest_filled_level_eV": -4.48, "dipole_D": 0.58, "starts_tried": 7}, {"distance_Å": 0.15, "screening": 0.441, "electrons": "9 σ, 4 π", "spin": 1, "S²": 0.75, "highest_filled_level_eV": -3.91, "dipole_D": 0.08, "starts_tried": 6}, {"distance_Å": 0.2, "screening": 0.345, "electrons": "9 σ, 4 π", "spin": 1, "S²": 0.75, "highest_filled_level_eV": -3.26, "dipole_D": -0.4, "starts_tried": 6}, {"distance_Å": 0.25, "screening": 0.273, "electrons": "9 σ, 4 π", "spin": 1, "S²": 0.75, "highest_filled_level_eV": -2.93, "dipole_D": -0.75, "next_configuration_eV": 0.88, "starts_tried": 6}, {"distance_Å": 0.3, "screening": 0.22, "electrons": "9 σ, 4 π", "spin": 1, "S²": 0.75, "highest_filled_level_eV": -2.72, "dipole_D": -1.07, "next_configuration_eV": 0.73, "starts_tried": 6}, {"distance_Å": 0.35, "screening": 0.182, "electrons": "9 σ, 4 π", "spin": 1, "S²": 0.75, "highest_filled_level_eV": -2.59, "dipole_D": -1.38, "next_configuration_eV": 0.66, "starts_tried": 8}, {"distance_Å": 0.4, "screening": 0.154, "electrons": "9 σ, 4 π", "spin": 1, "S²": 0.75, "highest_filled_level_eV": -2.47, "dipole_D": -1.56, "next_configuration_eV": 0.76, "starts_tried": 8}, {"distance_Å": 0.45, "screening": 0.13, "electrons": "9 σ, 4 π", "spin": 1, "S²": 0.75, "highest_filled_level_eV": -2.19, "dipole_D": -0.17, "starts_tried": 6}, {"distance_Å": 0.5, "screening": 0.108, "electrons": "9 σ, 4 π", "spin": 1, "S²": 0.75, "highest_filled_level_eV": -5.16, "dipole_D": 0.88, "starts_tried": 6}, {"distance_Å": 0.6, "screening": 0.0671, "electrons": "9 σ, 4 π", "spin": 1, "S²": 0.75, "highest_filled_level_eV": -6.61, "dipole_D": -1.17, "starts_tried": 5}, {"distance_Å": 0.7, "screening": 0.035, "electrons": "9 σ, 4 π", "spin": 1, "S²": 0.76, "highest_filled_level_eV": -7.66, "dipole_D": -2.29, "starts_tried": 5}, {"distance_Å": 0.8, "screening": 0.0131, "electrons": "9 σ, 4 π", "spin": 1, "S²": 0.76, "highest_filled_level_eV": -8.56, "dipole_D": -2.25, "starts_tried": 5}, {"distance_Å": 0.9, "screening": -0.000892, "electrons": "9 σ, 4 π", "spin": 1, "S²": 0.76, "highest_filled_level_eV": -9.31, "dipole_D": -2.04, "starts_tried": 5}, {"distance_Å": 1.0, "screening": -0.00924, "electrons": "9 σ, 4 π", "spin": 1, "S²": 0.76, "highest_filled_level_eV": -9.82, "dipole_D": -1.79, "starts_tried": 6}]}, "convergence_with_the_basis": [{"distance_Å": 0.1, "r²SCAN_eV": {"double_zeta": 3402.4, "triple_zeta": 3400.0, "quadruple_zeta": 3399.7}, "triple_over_quadruple_in_%": 0.0}, {"distance_Å": 0.35, "r²SCAN_eV": {"double_zeta": 318.5, "triple_zeta": 314.8, "quadruple_zeta": 314.8}, "triple_over_quadruple_in_%": 0.0}, {"distance_Å": 0.7, "r²SCAN_eV": {"double_zeta": 31.31, "triple_zeta": 30.28, "quadruple_zeta": 30.2}, "triple_over_quadruple_in_%": 0.3}, {"distance_Å": 0.8, "r²SCAN_eV": {"double_zeta": 10.64, "triple_zeta": 9.931, "quadruple_zeta": 9.87}, "triple_over_quadruple_in_%": 0.6}], "against_VASP": {"about": "How close VASP's PAW files can come. These are other runs than those above: r²SCAN without spin and with Fermi smearing of 0.3 eV, for the pair and its atoms, so that both codes treat spin and occupations alike. The values are free energies. VASP had its PBE-made files, a cubic box of 11 Å and the stated cutoff. Its error is against PySCF with all electrons, and includes those of its frozen cores, its overlapping spheres, its cutoff and its box, and that of PySCF's basis. The box's reached 3.5% in tests with Cs, at 3 eV. VASP's error is given as a percentage only where the all-electron repulsion is over 3 eV. A null is a run that didn't converge or finish, as VASP's may not where its spheres overlap far.", "values": [{"distance_Å": 0.4, "all_electrons_eV": 228.4, "VASP_eV": {"C and N at 400 eV": 241.8, "C_h_GW and N_h_GW at 900 eV": 213.0}, "error_in_%": {"C and N at 400 eV": 5.8, "C_h_GW and N_h_GW at 900 eV": -6.7}}, {"distance_Å": 0.45, "all_electrons_eV": 171.1, "VASP_eV": {"C and N at 400 eV": 179.4, "C_h_GW and N_h_GW at 900 eV": 162.7}, "error_in_%": {"C and N at 400 eV": 4.8, "C_h_GW and N_h_GW at 900 eV": -4.9}}, {"distance_Å": 0.5, "all_electrons_eV": 126.5, "VASP_eV": {"C and N at 400 eV": 131.6, "C_h_GW and N_h_GW at 900 eV": 121.8}, "error_in_%": {"C and N at 400 eV": 4.0, "C_h_GW and N_h_GW at 900 eV": -3.7}}, {"distance_Å": 0.6, "all_electrons_eV": 63.91, "VASP_eV": {"C and N at 400 eV": 66.54, "C_h_GW and N_h_GW at 900 eV": 62.29}, "error_in_%": {"C and N at 400 eV": 4.1, "C_h_GW and N_h_GW at 900 eV": -2.5}}, {"distance_Å": 0.7, "all_electrons_eV": 26.74, "VASP_eV": {"C and N at 400 eV": 28.79, "C_h_GW and N_h_GW at 900 eV": 26.31}, "error_in_%": {"C and N at 400 eV": 7.7, "C_h_GW and N_h_GW at 900 eV": -1.6}}, {"distance_Å": 0.8, "all_electrons_eV": 6.461, "VASP_eV": {"C and N at 400 eV": 7.673, "C_h_GW and N_h_GW at 900 eV": 6.333}, "error_in_%": {"C and N at 400 eV": 18.7, "C_h_GW and N_h_GW at 900 eV": -2.0}}, {"distance_Å": 0.9, "all_electrons_eV": -4.159, "VASP_eV": {"C and N at 400 eV": -3.515, "C_h_GW and N_h_GW at 900 eV": -4.227}}, {"distance_Å": 1.0, "all_electrons_eV": -9.256, "VASP_eV": {"C and N at 400 eV": -8.943, "C_h_GW and N_h_GW at 900 eV": -9.3}}, {"distance_Å": 1.1, "all_electrons_eV": -11.24, "VASP_eV": {"C and N at 400 eV": -11.1, "C_h_GW and N_h_GW at 900 eV": -11.26}}, {"distance_Å": 1.2, "all_electrons_eV": -11.54, "VASP_eV": {"C and N at 400 eV": -11.49, "C_h_GW and N_h_GW at 900 eV": -11.56}}, {"distance_Å": 1.3, "all_electrons_eV": -11.02, "VASP_eV": {"C and N at 400 eV": -11.0, "C_h_GW and N_h_GW at 900 eV": -11.03}}, {"distance_Å": 1.4, "all_electrons_eV": -10.13, "VASP_eV": {"C and N at 400 eV": -10.12, "C_h_GW and N_h_GW at 900 eV": -10.14}}, {"distance_Å": 1.5, "all_electrons_eV": -9.117, "VASP_eV": {"C and N at 400 eV": -9.111, "C_h_GW and N_h_GW at 900 eV": -9.116}}, {"distance_Å": 1.6, "all_electrons_eV": -8.09, "VASP_eV": {"C and N at 400 eV": -8.087, "C_h_GW and N_h_GW at 900 eV": -8.088}}]}, "run_times": ["a free atom's levels in PySCF, in r²SCAN and then Hartree–Fock, to choose its frozen core, 2 runs (1 atoms): 2 s each on 16 vCPUs (AMD EPYC).", "all-electron runs of a free atom in PySCF: a search of its configurations in r²SCAN, and then LDA, PBE0, ωB97M-V, Hartree–Fock, MP2 and CCSD(T), 2 runs (1 atoms): 6 to 9 s each on 16 vCPUs (AMD EPYC).", "all-electron runs of the pair at each distance in PySCF: a search of its configurations in r²SCAN, and then LDA, PBE0, ωB97M-V, Hartree–Fock, MP2 and CCSD(T) (2 atoms): 267 s on 16 vCPUs (AMD EPYC).", "a search of the pair's configurations, in all-electron Hartree–Fock in PySCF (2 atoms): 13 s on 16 vCPUs (Intel Xeon).", "all-electron r²SCAN single points without spin in PySCF, of the pair and its atoms (2 atoms): 21 s on 16 vCPUs (AMD EPYC)."]}